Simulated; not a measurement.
{"formula": "InAlW2O8", "space_group": "P-3m1", "property": "surface energy and band edges", "of": {"face": "(1 0 -1 0)", "termination": "O, with WO at 1.70 Å and 2 O at 2.55 Å beneath it as cut"}, "method": {"name": "r²SCAN+U (U = 3 eV on W) on a slab", "program": "dft"}, "notes": ["The cut isn't flat, but goes round some atoms.", "The cut breaks 9.9 In–O (2.94 to 3.23 Å) and 4.9 Al–O (1.89 Å) bonds per nm², for the two new faces together.", "With a U, the d or f electrons at a face may have several states, and no other was sought.", "The slab is bare and stoichiometric. A learned potential (PET-OMat) chose its cut and starting positions, from which r²SCAN+U relaxed it.", "The values leave out spin–orbit coupling.", "The remaining notes are on the crystal's structure and ground state.", "In our tests on oxides, the gap in r²SCAN with a U missed measured ones by 0.5 eV on average, and was about as often too wide as too narrow."], "caution": "Some of these results are doubtful; see the notes after them.", "values": {"surface_energy_J_per_m2": null, "ionisation_energy_eV": null, "electron_affinity_eV": null}, "structure": {"cell": {"a": 5.589, "c": 7.242}, "sites": [["In", "1a", 0, 0, 0], ["Al", "1b", 0, 0, 0.5], ["W", "2d", "1/3", "2/3", 0.2703], ["O", "2d", "1/3", "2/3", 0.0298], ["O", "6i", 0.1578, 0.8422, 0.3471]], "relaxed_in": "r²SCAN+U (U = 3 eV on W)", "starting_structure": "a calculated one from the Open Quantum Materials Database", "slab": {"atoms": 36, "thickness_A": 14.5, "surface_cell": {"a": 5.59, "b": 7.24, "gamma": 90.0}}}, "ground_state": {"method": "r²SCAN+U", "program": "dft", "energy_above_hull_meV_per_atom": 119, "magnetic_order": "none"}, "notes_on_the_results": {"notes": ["More than 3.5 Å below the face, neighbouring atoms move 0.5 Å against each other as the slab relaxes, so it may no longer be a piece of this crystal. So its figures are unreliable, and none is given as a value."], "on_the_method": {"known_error": "None applies, since it gives no value."}}, "run_times": {"this_property": ["The learned potential PET-OMat, first guess at the structure, which DFT may not use (12 atoms): 10 s on 4 vCPUs (Intel Xeon).", "The learned potential PET-OMat, screening and relaxations of candidate slabs, 3 runs (at most 128 atoms): from 3.2 min (1 face) to 8.8 min (13 faces) on 16 vCPUs, summing to 15 min.", "r²SCAN+U relaxation in a fixed cell, 5 runs (cell with vacuum): from 19 s (48 atoms, 6 k-points, 6 steps) to 38 s (36 atoms, 9 k-points, 13 steps) on 16 vCPUs, summing to 2.5 min.", "r²SCAN+U single point, 6 runs (cell with vacuum): from 7 s (48 atoms, 6 k-points) to 57 s (72 atoms, 8 k-points) on 16 vCPUs, summing to 2.3 min.", "r²SCAN+U single point, 3 runs: from 23 s (12 atoms, 60 k-points) to 48 s (24 atoms, 48 k-points) on 4 vCPUs (Intel Xeon), summing to 97 s.", "r²SCAN+U single point with band energies, 2 runs (72 atoms, bands at 18 k-points, cell with vacuum): 73 s (12 k-points) and 91 s (8 k-points) on 16 vCPUs (Intel Xeon).", "r²SCAN+U single point with band energies (12 atoms, 36 k-points, bands at 1 k-point): 11 s on 4 vCPUs (Intel Xeon).", "HSE06 single point with band energies (12 atoms, 36 k-points, bands at 3 k-points): 15 s on 16 vCPUs (AMD EPYC).", "HSE06 single point (48 atoms, 6 k-points, cell with vacuum): 42 s on 16 vCPUs (AMD EPYC).", "Together these used 6.5 vCPU-hours.", "These runs were for 3 cuts of its faces together."]}}